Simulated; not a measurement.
{"property": "migration barrier of a dopant or an impurity", "host": "BeO", "host_structure": "wurtzite", "guest": "Zn", "defect": "interstitial Zn", "charge": 2, "unpaired_electrons": 0, "choice_of_charge": "A rough first look in r²SCAN tried the charges +2 and 0. This one was taken as the lowest of those over part of the gap. It needn't be the stable one at a given Fermi level.", "definition": "The highest point of the lowest path that was found on which the guest can travel without end in at least one direction, counted from the defect's lowest form (a form is a relaxed local minimum), at a fixed charge and spin. As for diffusion in equilibrium, the path needn't pass through that form, though a guest that starts there has to get out of it first. The guest may take a host atom's site while that atom stays beside it (within 3.3 Å for the lowest form, unless the path has a lower one, and about 4.6 Å on the way, or 0.3 Å more in the larger cell). It leaves out the energy to form the defect, and any trapping at others.", "method": "Plane-wave PAW DFT in our DFT code, on the host's r²SCAN lattice, with the supercell fixed and all atoms free. Forms were relaxed from many starts and joined by climbing-image elastic bands, in r²SCAN at 420 eV, in 144 sites with one mean-value k-point. The search then went on from its low forms and hops in 432 sites with the Γ point. In all it took 158 relaxations and 126 bands in r²SCAN. r²SCAN's barrier is from single points on the deciding structures, at 520 eV with one mean-value k-point. HSE06's adds to each of those the change from r²SCAN to HSE06 in the 144-site cell, where both relaxed the forms and the bands. HSE06 had no search of its own. The barrier has no spin polarisation. Single points at 420 eV, with the searches' k-points, then tested the lowest form and the highest saddle against r²SCAN's triplet and, if that lay under 2.5 eV above, against a start with opposite spins. Warnings about magnetism can come from those. A charged cell has a uniform background, and no correction, which would nearly cancel in a barrier. There is no zero-point, thermal, spin–orbit or added dispersion term.", "known_errors": "Against measured barriers of interstitials, r²SCAN missed 13 in covalent semiconductors, mostly silicon, by 0.11 eV on average (at worst 0.75 too low); 5 of H, Li and He in TiO₂, SnO₂ and In₂O₃ by 0.42 eV on average (at worst 1.15 too low); and 10 loosely measured ones, most in nitrides, by 0.43 eV on average (at worst 1.15 too low). HSE06 did about as well. None was of a halogen or in HfO₂, ZrO₂ or Al₂O₃, and a measured barrier can include trapping or be along a harder direction. The search can miss a lower form or path. A second one, with other random starts and twice the effort, moved 3 of 97 barriers by over 0.1 eV. VASP, on the same structures, came within 0.02 eV of 18 r²SCAN barriers of closed-shell defects in hosts with a gap, on average, and 0.11 at worst.", "migration_barrier_eV": {"r2SCAN": 1.08, "HSE06": 1.15}, "r2SCAN_barrier_is_for_travel": "within the (0 0 1) plane", "directions": {"about": "These are r²SCAN's as relaxed, and those by extent count from form A. Directions and planes are in the conventional cell, and stand for their equivalents, which together may span more dimensions than one path does. All but the lowest had a lighter search, and so are upper bounds.", "r2SCAN_barriers_by_extent_of_travel_eV": {"within the (0 0 1) plane": 1.08, "in all three dimensions": 1.47}}, "path": {"about": "Structures and energies here are r²SCAN's as relaxed, before the final single points, and energies count from form A. A letter stands for all of a form's copies by symmetry, and a hop may be taken either way. Up to five of the lowest forms are listed, with those on the path. Other atoms than those named may lie well off their sites.", "forms": {"A": {"r2SCAN_energy_eV": 0.0, "is": "Zn on a site of Be, with a displaced Be atom 3.0 Å from it. Nearest to the guest are 4 O at 1.87 to 1.93 Å."}, "B": {"r2SCAN_energy_eV": 0.3, "is": "Zn on a site of Be, with a displaced Be atom 2.8 Å from it. Nearest to the guest are 4 O at 1.84 to 1.91 Å."}, "C": {"r2SCAN_energy_eV": 0.32, "is": "Zn on a site of Be, with a displaced Be atom 2.3 Å from it. Nearest to the guest are 4 O at 1.80 to 2.02 Å."}, "D": {"r2SCAN_energy_eV": 0.35, "is": "Zn 0.3 Å from a site of Be, with a displaced Be atom 2.2 Å from it. Nearest to the guest are 4 O at 1.80 to 1.98 Å and 1 Be at 2.23 Å."}, "E": {"r2SCAN_energy_eV": 0.39, "is": "Zn on a site of Be, with a displaced Be atom 3.3 Å from it. Nearest to the guest are 4 O at 1.80 to 1.98 Å."}, "F": {"r2SCAN_energy_eV": 0.46, "is": "Zn on a site of Be, with a displaced Be atom 2.4 Å from it. Nearest to the guest are 4 O at 1.83 to 1.93 Å."}, "G": {"r2SCAN_energy_eV": 0.68, "is": "Zn between the sites. Nearest to the guest are 6 O at 1.87 to 2.17 Å and 4 Be at 2.18 to 2.24 Å."}}, "hops": [{"hop": 1, "between": ["F", "A"], "largest_moves": "Be by 1.4 Å and Be by 1.3 Å", "r2SCAN_energies_along_it_eV": [0.46, 0.56, 0.47, 0.25, 0.15, 0.02, 0.0]}, {"hop": 2, "between": ["D", "F"], "largest_moves": "Be by 0.7 Å and Be by 0.7 Å", "r2SCAN_energies_along_it_eV": [0.35, 0.47, 0.54, 0.51, 0.46]}, {"hop": 3, "between": ["G", "D"], "largest_moves": "Be by 1.5 Å and Zn by 1.4 Å", "r2SCAN_energies_along_it_eV": [0.68, 0.82, 0.85, 1.08, 0.94, 0.52, 0.35], "is_the_highest": true}, {"hop": 4, "between": ["A", "A"], "largest_moves": "Be by 0.7 Å and Be by 0.7 Å", "r2SCAN_energies_along_it_eV": [0.0, 0.08, 0.07, 0.08, 0.0]}], "a_sequence_of_hops_that_repeats": [1, 2, 3, 3, 2, 1, 4], "at_the_highest_saddle": "Nearest to the guest are 3 O at 1.77 to 1.94 Å and 1 Be at 2.14 Å."}, "r2SCAN_as_relaxed_by_sites_in_the_supercell_eV": {"144": 1.09, "432": 1.08, "144, for the larger cell's form and saddle": 1.09}, "structures": {"about": "The cells are the host's r²SCAN ones. The atoms are those within 4.5 Å of the guest, in Å from it, as r²SCAN relaxed them. The saddle needn't lie beside the lowest form.", "space_group": "P6_3mc (186)", "conventional_cell_ang": [[2.69, 0.0, 0.0], [-1.345, 2.33, 0.0], [0.0, 0.0, 4.37]], "supercell_ang": [[0.0, 13.979, 0.0], [-12.106, 6.99, 0.0], [0.0, 0.0, 17.479]], "lowest_form": ["Zn 0.00 0.00 0.00", "O -1.51 -0.89 -0.63", "O 0.02 1.77 -0.62", "O -0.01 0.01 1.88", "O 1.61 -0.91 -0.54", "O 0.02 0.00 -2.69", "Be -2.74 -0.01 -0.03", "Be -1.35 2.39 -0.02", "Be -1.40 -2.37 -0.03", "Be -1.38 -0.78 2.25", "Be -0.01 1.60 2.25", "Be -1.39 -0.80 -2.24", "Be 0.01 1.63 -2.24", "Be 1.36 2.42 -0.03", "Be 1.25 -0.74 2.39", "Be 1.41 -0.72 -2.33", "Be 2.84 0.13 -0.15", "Be 1.34 -2.45 -0.86", "Be 2.41 -1.61 0.87", "O 2.68 -0.09 1.57", "O -1.33 -2.32 1.63", "O -2.67 1.55 -0.56", "O -2.68 0.00 1.63", "O 1.35 2.33 1.63", "O -1.33 2.34 1.63", "O -0.04 -3.13 -0.63", "O 2.71 1.60 -0.59", "O 1.39 -2.29 1.78", "O 1.36 -2.35 -2.62", "Be -2.68 1.56 2.17", "Be -0.01 -3.10 2.18", "Be -2.68 1.56 -2.22", "Be 2.69 1.60 2.18", "O -2.69 0.01 -2.76", "O -1.34 2.35 -2.76", "Be 2.72 1.61 -2.26", "O 2.73 0.02 -2.76", "O 1.37 2.35 -2.77", "O -1.37 -2.34 -2.78", "Be -0.12 -3.18 -2.29", "O -1.36 -0.78 3.87", "O -4.07 -0.78 -0.56", "O 0.00 1.58 3.87", "O -1.35 3.93 -0.56", "O -2.71 -3.14 -0.56", "O 2.75 -3.12 -0.59", "O 1.38 3.94 -0.56", "O 4.11 -0.77 -0.58", "O 1.36 -0.76 3.93", "Be 0.00 0.01 -4.40", "Be -0.02 0.02 4.42"], "highest_saddle": ["Zn 0.00 0.00 0.00", "O -0.14 -0.77 1.59", "O 1.45 0.18 -1.08", "O -1.60 0.05 -1.10", "Be -0.77 -1.13 -1.64", "Be 1.35 1.74 -0.49", "O 1.21 1.56 1.19", "Be 1.30 0.02 1.93", "Be -1.54 1.74 -0.46", "O -1.46 1.55 1.18", "Be -1.54 0.02 1.90", "O -0.12 2.36 -0.99", "O -0.16 -2.37 -1.07", "Be 2.65 -0.73 -0.44", "O 2.56 -0.73 1.22", "Be -0.12 2.38 1.77", "Be 1.31 0.10 -2.68", "Be -0.13 -2.35 1.84", "Be -2.93 -0.75 -0.41", "O -0.19 -0.77 -3.05", "O -2.82 -0.74 1.22", "Be -1.63 0.18 -2.87", "Be 1.24 -3.08 -0.44", "O 1.20 -3.06 1.20", "Be -1.51 -3.14 -0.41", "O 2.55 -2.27 -0.99", "Be -0.12 2.40 -2.67", "O -1.47 -3.07 1.21", "O 1.25 0.05 3.50", "O 2.63 2.45 -1.00", "O -2.80 -2.27 -1.00", "O 1.22 1.62 -3.19", "Be -0.08 -2.54 -2.80", "O -1.51 0.05 3.49", "O -2.85 2.40 -1.00", "Be 2.56 -2.30 1.76", "O -1.49 1.67 -3.21", "Be 2.59 2.38 1.76", "Be -0.12 3.96 -0.44", "Be -2.82 -2.31 1.77", "Be -0.13 -0.75 3.98", "O 3.96 0.05 -0.98", "O -0.13 3.91 1.20", "Be -2.84 2.38 1.76", "O -0.13 2.36 3.40", "O 2.57 -0.75 -3.19", "O -0.13 -2.33 3.47", "Be 3.95 1.61 -0.45", "Be 3.93 0.04 1.76", "O -4.19 0.05 -0.98", "Be 2.59 -2.29 -2.64", "O -2.86 -0.74 -3.21", "O 3.91 1.59 1.20", "Be 2.59 2.40 -2.66", "Be 1.23 1.61 3.98"]}, "warnings_in_any_run_including_those_set_aside": {"cutoff_below_recommended": "The cutoff of 420 eV is below the recommended 500 eV.", "neb_end_point": "The first end point is at least 0.018 eV higher than another geometry on the same side of the energy maximum, so the barrier from this end point is underestimated."}, "run_times": ["a first look at one charge, with several r²SCAN relaxations side by side, in our DFT code (145 atoms): 136 s on 16 vCPUs (AMD EPYC).", "a stretch of the search, which is many r²SCAN relaxations and elastic bands, in our DFT code, 3 runs (145 to 433 atoms): 2,115 to 6,394 s each on 16 vCPUs (AMD EPYC).", "r²SCAN single point, in our DFT code, 2 runs (145 atoms): 20 to 33 s each on 16 vCPUs (AMD EPYC).", "r²SCAN single point, at the higher cutoff and on the finer mesh, in our DFT code, 2 runs (433 atoms): 62 to 85 s each on 16 vCPUs (AMD EPYC).", "relaxations in r²SCAN and then in HSE06, in our DFT code (145 atoms): 79 s on 16 vCPUs (AMD EPYC).", "elastic bands in r²SCAN and then in HSE06, with their ends' relaxations, in our DFT code (145 atoms): 359 s on 16 vCPUs (AMD EPYC).", "HSE06 single point, in our DFT code (145 atoms): 48 s on 16 vCPUs (AMD EPYC).", "r²SCAN single points that test a closed shell against spin-polarised states, in our DFT code, 3 runs (145 to 433 atoms): 62 to 233 s each on 16 vCPUs (AMD EPYC)."]}